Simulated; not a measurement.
{"formula": "Zr4Ta3", "space_group": "I4/mmm", "property": "orbital make-up of the electronic states", "method": {"name": "r²SCAN, with Löwdin's projections of the states", "program": "our DFT code", "known_error": "In our tests on 61 crystals, our DFT code and VASP agreed within 0.05 eV on a centre and 1 point on a share nine times in ten, but another choice of orbitals often changes a share by 10 to 60% of itself, and typically moves a centre by 0.1 eV, or by 0.3 for an early metal's d and 0.7 for a metal's p."}, "notes": ["Our DFT code projects the states on free atoms' orbitals, made orthogonal by Löwdin's method, and our own script averages over energy, so counts and shares are approximate.", "A shell's centre is the mean energy of the middle 80% of its filled states, over all its element's atoms, and its marks are the means around their 10% and 90% points. Its count includes its share of the bonds, so a formally empty shell has one too.", "Energies are from the Fermi level, and states are counted down to −17 eV. A shell may have gaps between its marks, so its centre is a mean and needn't be a level. Weight in a distant band can pull a mark far out, and the centre too.", "Densities of states are of both spins, and are converged to about 5%, except beside narrow peaks and in dips. Those at the Fermi level are averaged over about 0.1 eV, so beside a steep edge they take in its tail.", "The rest of the states lies in shells that aren't named, such as most elements' outer s, or in no orbital, as between the atoms. Most metals' empty p shells aren't projected on, so their neighbours' counts and shares take in part of that weight.", "These states are calculated without spin–orbit coupling, which would split Ta 5d."], "structure": {"cell": {"a": 3.406, "c": 25.158}, "sites": [["Zr", "4e", 0, 0, 0.1494], ["Zr", "4e", 0, 0, 0.4328], ["Ta", "2a", 0, 0, 0], ["Ta", "4e", 0, 0, 0.2783]], "relaxed_in": "r²SCAN", "starting_structure": "a calculated one from the Alexandria database"}, "values": {"filled_shells": {"Zr 4d": {"electrons_per_atom": 3.2, "centre_eV": -1.39, "lower_mark_eV": -3.1, "upper_mark_eV": -0.2}, "Ta 5d": {"electrons_per_atom": 4.0, "centre_eV": -1.58, "lower_mark_eV": -3.3, "upper_mark_eV": -0.3}}, "states_at_the_fermi_level_per_eV_per_atom": 1.42, "mean_states_per_eV_per_atom_in_ranges_from_the_fermi_level": {"−1.5 to 0 eV": 1.44, "−0.3 to 0 eV": 1.4, "0 to 0.3 eV": 1.49, "0 to 1.5 eV": 0.95}, "shares_at_the_fermi_level_percent": {"Zr 4d": 53, "Ta 5d": 33, "the rest": 14}, "states_at_the_fermi_level_per_eV_per_atom_of_its_element": {"Zr 4d": 1.32, "Ta 5d": 1.1}}, "ground_state": {"method": "r²SCAN", "program": "our DFT code", "energy_above_hull_meV_per_atom": 141, "magnetic_order": "none"}, "notes_on_the_results": {"notes": ["Within 1.5 eV of the Fermi level the density of states, per eV and atom and averaged over about 0.1 eV, is highest (1.90) at −1.20 eV. It stays above half of that from −1.43 to +0.72 eV. Within 1.5 eV of the Fermi level it is lowest (0.42) at the upper end of that range."]}, "run_times": {"this_property": ["Our DFT code, r²SCAN single point with density of states (7 atoms, 11×11×11 k-mesh, 19×19×19 k-mesh for the density of states): 52 s on 16 vCPUs (Intel Xeon)."]}}